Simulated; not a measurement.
{"material": "amorphous SiO₂/largely crystalline HfO₂ with an oxide layer of 50% Ga and 50% Sc", "family": "dipole layers between amorphous silica and largely crystalline hafnia", "design": {"dopant": "Ga", "codopant": "Sc", "share": 50}, "added_cations_1e14_per_cm2": {"Ga": 3.63, "Sc": 3.63}, "method": "Learned potentials made this structure. NEP89 quenched the two films, and PET-MAD relaxed them, and then, with every mass set to 25 u, melted the middle of the stack at 5000 K, held it at 3200 K for 4.5 ps, cooled it to 1400 K in 9 ps and then to 100 K, and relaxed it. r²SCAN at 500 eV (PAW, Γ point, dipole correction) then relaxed it for up to 12 steps, towards 0.12 eV/Å. Atoms tagged 0 stayed where the potentials put them, and those tagged 2 moved as one body. The undoped stacks' and crystalline oxides' values were calculated beforehand in the DFT code, with the same PAW files. A threshold shift is the vacuum step of a blank, which is the same stack with a layer of HfO₂, less this stack's.", "check_against_measurements": "This method missed its check: for six elements, differences between mean shifts were 0.32 V off, where 0.25 was allowed and predicting no change gives 0.44. That supports a large change's direction, and not its size. The other quantities are unchecked. No measured shift was compared for Ga. Measured with Sc alone, in other stacks: −0.05 V for a whole film of its oxide, with fixed charge taken out (Adachi et al., ECS Transactions 11(4), 157, 2007).", "limits": "There is no silicon channel, gate metal or fixed charge, and the layer was put at the interface by hand. The potentials have no explicit long-range electrostatics. PET-MAD's energies favour large dipoles more than r²SCAN's do, so it probably exaggerates differences between layers. The slab's free faces can set its gap. The melt's height is fixed by an assumed volume for each oxide, which the added thickness mostly repeats.", "note": "This is one small glass. Its step scatters from glass to glass by 0.6 to 1.2 V, depending on the layer, so only the mean of many is a prediction. A state's shares are as the DFT code divides it among the atoms, and another division would give other shares.", "zero_of_the_shifts": "The blank only adds HfO₂ to HfO₂, which should shift nothing, yet its vacuum step lies 0.26 ± 0.05 V from that of the stack with no layer, for an unknown cause. So the zero of these shifts is unsure by about that much, and those from the blank were mostly more negative than the measured ones. This layer's mean shift is negative from the blank and positive from the stack with no layer, so the calculation doesn't show which way it moves a threshold.", "threshold_shift_of_all_cells_V": {"mean": -0.052, "standard_error": 0.061, "cells": 126, "mean_from_the_stack_with_no_layer": 0.207}, "r2SCAN": {"vacuum_step_hafnia_less_silica_eV": -2.469, "slab_gap_eV": 4.07, "highest_filled_state_shares": {"Si": 0.04, "O": 0.96, "Hf": 0.0, "Ga": 0.0, "Sc": 0.0}, "lowest_empty_state_shares": {"Si": 0.0, "O": 0.39, "Hf": 0.55, "Ga": 0.02, "Sc": 0.04}, "threshold_shift_V": 0.628, "largest_force_left_eV_per_angstrom": 0.066, "dopants": {"Ga": {"effective_coordination_number": 4.29, "oxygen_bond_angstrom": 1.863, "share_of_its_oxygens_on_Si": 0.24, "share_of_its_oxygens_on_Hf": 0.71}, "Sc": {"effective_coordination_number": 4.65, "oxygen_bond_angstrom": 2.073, "share_of_its_oxygens_on_Si": 0.59, "share_of_its_oxygens_on_Hf": 0.47}}, "Si_O_Si_bridges": 40, "oxygens_on_one_Si": 16, "O_O_bonds": 0}, "structure_from_the_learned_potentials": {"cell_angstrom": [10.5, 10.5, 29.0], "elements": "Si O O O O Si Si O O O Si O Si O O Si Si O Si Si O O O O O O O Si O O Si O O O O O O O Si O Si Si O O Si O Si O O O O Si O O O O Si O O O Si O O Si O O Si O O Si Si Si O O O O Hf O O Hf Hf O O O O O Hf O O O O O Hf O O O Hf O O O O O O Hf O O Hf Hf Hf O O O O O Hf O O Hf Hf Hf O O Hf O O Hf O O O O Hf Hf O O Hf O Hf O Hf Hf O Hf Hf O Ga O O Sc O Sc Sc O Ga O O O O O O O O Sc Ga Ga", "tags": "11111010010010001101010101001101001111001001101010010010000111100101101111211121121112111212112221221111212212122111111222222121212211222212222211111111111111111111", "positions_angstrom": [[6.607, 2.196, 15.222], [5.762, 8.25, 15.997], [10.048, 9.774, 12.042], [2.405, 1.245, 14.564], [0.519, 2.928, 13.842], [1.683, 9.349, 6.118], [9.444, 6.076, 9.801], [3.358, 4.165, 8.714], [4.925, 0.256, 5.875], [8.89, 6.532, 11.222], [9.61, 0.079, 6.302], [5.833, 0.377, 8.342], [4.119, 2.965, 11.48], [0.012, 7.313, 8.994], [5.95, 8.423, 5.546], [5.747, 9.278, 8.612], [8.951, 2.855, 9.984], [4.502, 4.503, 11.198], [7.364, 8.308, 6.39], [6.887, 3.255, 12.403], [2.105, 6.207, 7.961], [1.27, 5.348, 13.334], [8.967, 1.576, 6.124], [7.328, 2.541, 13.818], [4.511, 8.769, 7.667], [7.838, 2.928, 11.146], [7.072, 8.589, 7.973], [4.584, 9.181, 6.073], [9.95, 1.687, 10.589], [2.969, 2.998, 12.644], [1.116, 0.447, 8.423], [6.878, 4.814, 12.683], [8.209, 4.13, 6.814], [3.106, 8.949, 5.395], [9.472, 5.053, 14.631], [5.73, 6.928, 11.697], [9.689, 4.337, 9.822], [5.5, 2.406, 12.088], [8.014, 2.541, 7.046], [8.266, 6.064, 8.715], [0.102, 8.508, 12.952], [0.682, 6.831, 7.59], [0.907, 7.991, 6.511], [1.395, 0.987, 12.246], [5.789, 6.645, 16.067], [1.533, 2.036, 8.408], [1.807, 2.106, 13.299], [8.243, 2.182, 8.618], [1.68, 5.354, 10.596], [2.145, 10.183, 7.43], [6.48, 2.259, 6.638], [0.3, 0.441, 11.179], [10.131, 0.107, 7.86], [10.202, 5.732, 6.934], [1.337, 8.93, 13.94], [7.892, 6.78, 6.221], [8.597, 5.654, 7.165], [3.987, 2.076, 7.448], [8.492, 9.428, 5.983], [0.814, 7.491, 11.893], [1.721, 6.183, 12.027], [3.874, 6.489, 9.795], [7.305, 5.356, 19.849], [5.31, 1.259, 7.079], [0.48, 10.253, 5.424], [3.57, 2.157, 10.175], [3.064, 2.584, 8.646], [1.156, 10.362, 9.932], [4.354, 9.652, 13.149], [2.675, 5.5, 9.281], [4.431, 6.103, 11.269], [0.426, 4.466, 14.403], [4.294, 6.086, 15.762], [6.103, 6.085, 17.655], [2.076, 9.223, 21.791], [0.274, 0.166, 19.944], [9.127, 1.417, 19.567], [7.15, 0.616, 15.407], [9.074, 9.223, 21.79], [3.919, 9.366, 18.198], [0.46, 4.027, 17.832], [3.826, 8.897, 23.604], [3.784, 0.034, 19.924], [4.867, 0.79, 17.778], [9.396, 7.779, 13.798], [2.071, 1.25, 21.59], [9.1, 1.02, 16.159], [8.943, 8.074, 17.707], [0.308, 2.651, 19.35], [5.575, 3.972, 21.79], [10.088, 2.541, 16.83], [9.076, 3.975, 21.793], [5.498, 1.676, 19.493], [10.363, 10.101, 16.01], [3.824, 1.204, 23.544], [0.324, 6.456, 23.555], [3.826, 10.336, 22.073], [1.245, 4.552, 15.83], [7.325, 6.455, 23.549], [2.076, 3.975, 21.788], [0.501, 7.21, 16.218], [7.492, 2.66, 19.299], [2.252, 5.26, 18.02], [5.771, 6.984, 19.558], [0.327, 3.645, 23.603], [5.844, 8.781, 18.453], [5.574, 7.751, 23.18], [0.324, 10.338, 22.074], [7.173, 4.23, 18.04], [7.323, 3.645, 23.605], [0.444, 7.844, 19.292], [0.324, 8.899, 23.603], [9.072, 1.251, 21.593], [8.633, 0.296, 17.924], [3.51, 1.436, 16.366], [3.912, 5.387, 19.936], [7.608, 7.85, 19.909], [9.21, 6.632, 19.398], [0.51, 8.801, 17.403], [9.074, 7.751, 23.181], [9.076, 6.502, 21.596], [3.826, 6.455, 23.552], [5.574, 2.5, 23.18], [5.572, 1.25, 21.594], [0.324, 1.205, 23.546], [2.003, 1.316, 19.451], [7.323, 8.896, 23.604], [2.106, 0.013, 17.857], [5.572, 6.498, 21.596], [3.865, 7.876, 19.668], [9.075, 2.5, 23.179], [2.074, 7.752, 23.184], [2.463, 2.678, 17.703], [7.281, 0.174, 19.962], [0.325, 5.09, 22.081], [5.576, 9.222, 21.788], [3.826, 5.089, 22.079], [7.325, 1.204, 23.551], [2.171, 6.725, 19.504], [7.325, 5.087, 22.078], [2.073, 6.502, 21.599], [2.075, 2.5, 23.176], [7.326, 10.338, 22.077], [3.824, 3.646, 23.604], [7.632, 9.263, 18.645], [9.162, 5.145, 17.837], [5.312, 3.45, 18.244], [2.383, 6.277, 16.197], [7.392, 2.97, 16.412], [7.598, 6.627, 12.72], [9.099, 6.762, 15.54], [3.759, 9.973, 15.801], [2.82, 9.88, 14.131], [2.486, 7.902, 17.592], [3.676, 2.545, 19.953], [3.272, 6.564, 12.328], [5.517, 9.17, 10.177], [4.999, 2.233, 15.324], [6.824, 8.706, 13.178], [7.125, 6.242, 15.231], [0.374, 5.349, 19.868], [5.863, 9.601, 14.659], [5.504, 8.802, 11.897], [3.612, 3.98, 18.743]]}, "structure_after_r2SCAN": {"cell_angstrom": [10.5, 10.5, 29.0], "elements": "Si O O O O Si Si O O O Si O Si O O Si Si O Si Si O O O O O O O Si O O Si O O O O O O O Si O Si Si O O Si O Si O O O O Si O O O O Si O O O Si O O Si O O Si O O Si Si Si O O O O Hf O O Hf Hf O O O O O Hf O O O O O Hf O O O Hf O O O O O O Hf O O Hf Hf Hf O O O O O Hf O O Hf Hf Hf O O Hf O O Hf O O O O Hf Hf O O Hf O Hf O Hf Hf O Hf Hf O Ga O O Sc O Sc Sc O Ga O O O O O O O O Sc Ga Ga", "tags": "11111010010010001101010101001101001111001001101010010010000111100101101111211121121112111212112221221111212212122111111222222121212211222212222211111111111111111111", "positions_angstrom": [[7.195, 2.018, 14.96], [5.852, 8.15, 16.027], [10.214, 9.81, 12.054], [2.835, 1.251, 14.397], [0.757, 2.841, 13.938], [1.683, 9.349, 6.118], [9.492, 6.043, 9.764], [3.358, 4.165, 8.714], [4.925, 0.256, 5.875], [9.039, 6.394, 11.25], [9.61, 0.079, 6.302], [5.833, 0.377, 8.342], [4.268, 2.968, 11.402], [0.012, 7.313, 8.994], [5.95, 8.423, 5.546], [5.747, 9.278, 8.612], [9.01, 2.898, 9.91], [4.73, 4.469, 11.066], [7.364, 8.308, 6.39], [7.004, 3.227, 12.321], [2.105, 6.207, 7.961], [1.504, 5.323, 13.354], [8.967, 1.576, 6.124], [7.738, 2.32, 13.477], [4.511, 8.769, 7.667], [7.839, 3.185, 10.962], [7.072, 8.589, 7.973], [4.584, 9.181, 6.073], [9.942, 1.726, 10.631], [3.113, 3.101, 12.564], [1.116, 0.447, 8.423], [6.924, 4.71, 12.888], [8.209, 4.13, 6.814], [3.106, 8.949, 5.395], [9.776, 5.009, 14.7], [5.936, 6.826, 11.583], [9.819, 4.33, 9.68], [5.616, 2.361, 12.047], [8.014, 2.541, 7.046], [8.266, 6.064, 8.715], [0.399, 8.562, 12.887], [0.682, 6.831, 7.59], [0.907, 7.991, 6.511], [1.521, 1.079, 12.17], [6.229, 6.555, 15.915], [1.533, 2.036, 8.408], [2.049, 2.116, 13.242], [8.243, 2.182, 8.618], [1.758, 5.305, 10.628], [2.145, 10.183, 7.43], [6.48, 2.259, 6.638], [0.37, 0.513, 11.172], [10.131, 0.107, 7.86], [10.202, 5.732, 6.934], [1.717, 9.02, 13.722], [7.892, 6.78, 6.221], [8.597, 5.654, 7.165], [3.987, 2.076, 7.448], [8.492, 9.428, 5.983], [1.018, 7.476, 11.844], [1.9, 6.159, 12.024], [3.908, 6.475, 9.767], [8.028, 5.22, 19.564], [5.31, 1.259, 7.079], [0.48, 10.253, 5.424], [3.636, 2.144, 10.149], [3.064, 2.584, 8.646], [1.183, 10.385, 9.928], [4.775, 9.636, 13.032], [2.675, 5.5, 9.281], [4.59, 6.06, 11.176], [0.708, 4.412, 14.431], [4.838, 5.829, 15.539], [6.741, 5.947, 17.407], [2.858, 9.091, 21.495], [1.006, 0.003, 19.584], [9.923, 1.326, 19.2], [7.742, 0.448, 15.181], [9.857, 9.091, 21.494], [4.714, 9.178, 17.726], [1.155, 3.917, 17.853], [4.609, 8.764, 23.308], [4.612, -0.076, 19.625], [5.546, 0.649, 17.428], [9.779, 7.854, 13.822], [2.854, 1.118, 21.294], [9.687, 0.985, 15.973], [9.642, 7.97, 17.454], [1.179, 2.551, 19.368], [6.358, 3.839, 21.494], [10.475, 2.324, 17.22], [9.858, 3.843, 21.497], [6.208, 1.484, 19.19], [11.078, 10.173, 15.888], [4.607, 1.072, 23.248], [1.107, 6.324, 23.258], [4.609, 10.204, 21.777], [1.636, 4.42, 15.789], [8.108, 6.323, 23.253], [2.859, 3.842, 21.492], [1.137, 7.192, 15.924], [8.195, 2.515, 19.036], [2.976, 5.128, 17.785], [6.503, 6.864, 19.296], [1.11, 3.513, 23.307], [6.611, 8.693, 18.288], [6.357, 7.618, 22.884], [1.107, 10.206, 21.778], [7.914, 4.052, 17.794], [8.106, 3.513, 23.309], [1.186, 7.702, 19.006], [1.107, 8.766, 23.307], [9.855, 1.119, 21.297], [9.199, 0.141, 17.634], [4.093, 1.362, 16.133], [4.687, 5.278, 19.651], [8.36, 7.709, 19.684], [9.935, 6.532, 19.137], [1.259, 8.748, 17.161], [9.857, 7.619, 22.884], [9.859, 6.37, 21.3], [4.609, 6.322, 23.256], [6.357, 2.367, 22.883], [6.355, 1.118, 21.297], [1.107, 1.072, 23.25], [2.788, 1.165, 19.204], [8.106, 8.764, 23.308], [2.862, -0.138, 17.611], [6.355, 6.366, 21.3], [4.602, 7.761, 19.299], [9.858, 2.367, 22.883], [2.857, 7.62, 22.887], [3.102, 2.568, 17.494], [8.077, 0.052, 19.722], [1.108, 4.958, 21.784], [6.359, 9.089, 21.491], [4.609, 4.956, 21.782], [8.108, 1.071, 23.254], [2.944, 6.637, 19.2], [8.108, 4.954, 21.782], [2.856, 6.37, 21.303], [2.858, 2.367, 22.879], [8.109, 10.205, 21.78], [4.608, 3.513, 23.307], [8.372, 9.146, 18.449], [9.856, 5.057, 17.642], [6.041, 3.3, 17.924], [2.91, 6.106, 15.916], [8.09, 2.806, 16.074], [7.758, 6.489, 12.765], [9.616, 6.829, 15.498], [4.262, 9.941, 15.514], [3.219, 9.904, 13.91], [3.167, 7.756, 17.261], [4.449, 2.438, 19.669], [3.472, 6.484, 12.306], [5.521, 9.148, 10.162], [5.595, 2.116, 15.103], [7.118, 8.556, 13.091], [7.563, 6.51, 15.004], [1.111, 5.214, 19.589], [6.257, 9.499, 14.562], [5.801, 8.687, 11.811], [4.373, 3.873, 18.463]]}, "run_times": ["melt and quench of 2 cells with the learned potential PET-MAD, 64 runs (164 atoms): 2,582 to 6,351 s each on 4 vCPUs (AMD EPYC, Intel Xeon).", "r²SCAN relaxation, 127 runs (164 atoms): 113 to 1,102 s each on 16 vCPUs (AMD EPYC, Intel Xeon).", "HSE06 single point, 4 runs (164 atoms): 692 to 893 s each on 16 vCPUs (AMD EPYC, Intel Xeon)."]}